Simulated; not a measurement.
{"formula": "Ba2Ga4AlGe3", "space_group": "P-4m2", "property": "relaxed structure and formation energy", "method": {"name": "r²SCAN", "program": "dft", "known_error": "On alloys and other crystals with few anions or none in our tests, it missed measured formation enthalpies by 0.05 eV per atom and volumes by 1.5% on average. Its competing phases and elements may have used any of our builds. Put on one zero, their energies agreed within 0.13 meV per atom in nine of ten, but about one magnetic run in fifty ended in another state."}, "notes": ["The hull is built from a list of measured and predicted phases of these elements, in the same method. Most of those were relaxed by a learned potential and then loosely by DFT, which in a few left the potential's cell as it was.", "The states at the Fermi level are averaged over about 0.1 eV.", "A label such as Ga1 counts that element's sites, in the structure's order.", "Our list of phases has no other structure of this formula, so none was compared."], "structure": {"cell": {"a": 4.759, "c": 10.144}, "sites": [["Ba", "2g", 0, 0.5, 0.2488], ["Ga", "1a", 0, 0, 0], ["Ga", "1b", 0.5, 0.5, 0], ["Ga", "2g", 0, 0.5, 0.6223], ["Al", "1c", 0.5, 0.5, 0.5], ["Ge", "1d", 0, 0, 0.5], ["Ge", "2g", 0, 0.5, 0.8792]], "relaxed_in": "r²SCAN", "before_relaxation": {"source": "a calculated one from the Alexandria database", "space_group": "P-4m2", "cell": {"a": 4.593, "c": 11.326}, "sites": [["Ba", "2g", 0, 0.5, 0.2502], ["Ga", "1a", 0, 0, 0], ["Ga", "1b", 0.5, 0.5, 0], ["Ga", "2g", 0, 0.5, 0.6257], ["Al", "1c", 0.5, 0.5, 0.5], ["Ge", "1d", 0, 0, 0.5], ["Ge", "2g", 0, 0.5, 0.8746]]}}, "values": {"formation_energy_eV_per_atom": -0.394, "energy_above_hull_meV_per_atom": 102, "cohesive_energy_eV_per_atom": 3.46, "band_gap_eV": 0.0, "states_at_fermi_level_per_eV_per_atom": 0.32, "unenhanced_sommerfeld_coefficient_mJ_per_K2_per_mol_of_atoms": 0.75, "density_g_per_cm3": 5.77, "volume_Å3_per_atom": 22.97, "magnetic_order": "none", "dimensions_of_bonding": 3, "is_polar": false, "nearest_neighbours_Å": {"Ga–Ge": 2.61, "Ga–Al": 2.68, "Ba–Ga": 3.47}, "neighbours": {"Ba": "9 Ga (4 at 3.47, 4 at 3.61 and 1 at 3.79 Å), 2 Al at 3.49 Å and 7 Ge (2 at 3.49, 4 at 3.61 and 1 at 3.75 Å)", "Ga1 and Ga2": "4 Ge at 2.68 Å, 4 Ga at 3.36 Å and 4 Ba at 3.47 Å", "Ga3": "3 Ge (1 at 2.61 and 2 at 2.68 Å), 2 Al at 2.68 Å and 5 Ba (4 at 3.61 and 1 at 3.79 Å)", "Al": "4 Ga at 2.68 Å, 4 Ge at 3.36 Å and 4 Ba at 3.49 Å", "Ge1": "4 Ga at 2.68 Å, 4 Al at 3.36 Å and 4 Ba at 3.49 Å", "Ge2": "5 Ga (1 at 2.61 and 4 at 2.68 Å) and 5 Ba (4 at 3.61 and 1 at 3.75 Å)"}, "lowest_mixture_of_other_formulas": [{"formula": "BaGa2Ge2", "space_group": "Pnma", "share_of_atoms": 0.5, "formation_energy_eV_per_atom": -0.49, "structure_is_by_analogy": true}, {"formula": "BaGa4", "space_group": "I4/mmm", "share_of_atoms": 0.25, "formation_energy_eV_per_atom": -0.509, "structure_is_from": "the Materials Project"}, {"formula": "BaAl2Ge2", "space_group": "Pnma", "share_of_atoms": 0.25, "formation_energy_eV_per_atom": -0.495, "structure_is_from": "the Materials Project"}], "energy_above_that_mixture_meV_per_atom": 102}, "notes_on_the_results": {"notes": ["DFT reaches this structure both by itself and after a learned potential has taken the relaxation's first steps. No distortion of lower symmetry was looked for, except any that an order of spins or orbitals brings, so the crystal may be unstable against one.", "The formation energy is relative to bcc Ba, α-Ga, fcc Al and diamond Ge.", "No lower state came from starting with parallel or opposed spins."]}, "run_times": {"relaxation_and_ground_state": ["The learned potential PET-MAD, first guess at the structure, which DFT may not use (10 atoms): 12 s on 4 vCPUs (AMD EPYC).", "r²SCAN single point, 7 runs (10 atoms): from 10 s (36 k-points, spin-polarised) to 22 s (144 k-points, spin-polarised, light settings) on 4 vCPUs (AMD EPYC), summing to 2.0 min.", "r²SCAN single point, 2 runs (20 atoms, 72 k-points, spin-polarised, light settings): 12 to 13 s each on 16 vCPUs (AMD EPYC).", "r²SCAN relaxation, 3 runs (10 atoms, 192 k-points): from 7 s (2 steps) to 20 s (10 steps) on 16 vCPUs (AMD EPYC), summing to 42 s.", "r²SCAN relaxation (10 atoms, 72 k-points, 5 steps): 17 s on 4 vCPUs (AMD EPYC).", "r²SCAN single point with band energies (10 atoms, 192 k-points, bands at 121 k-points): 15 s on 16 vCPUs (AMD EPYC).", "Together these used 32 vCPU-minutes."]}}